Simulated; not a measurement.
{"formula": "ZnTe", "space_group": "F-43m", "property": "the elastic constants, and the bulk, shear and Young's moduli", "method": {"name": "small strains, starting from the crystal as relaxed in PBE", "program": "our DFT code", "run_in": "PBE", "as_run": ["Our DFT code strained the relaxed crystal, in PBE."], "in_general": "The cell is strained slightly along each independent direction, its atoms are relaxed, and the elastic constants are read from the stresses, in the ground state's own method and magnetic order. The moduli are Hill's means for a dense polycrystal at 0 K. They say how a perfect crystal gives at first, and nothing of when it yields or breaks. Our DFT code, VASP or ABINIT gives the forces and stresses, and our own scripts fit the constants to them. Outside our DFT code they also relax the atoms, and they correct VASP's stress for its cutoff."}, "notes": ["Our DFT code strained the relaxed crystal, in PBE."], "structure": {"cell": {"a": 6.181}, "sites": [["Zn", "4a", 0, 0, 0], ["Te", "4c", 0.25, 0.25, 0.25]], "relaxed_in": "PBE", "starting_structure": "a measured one from the Crystallography Open Database"}, "values": {"bulk_modulus_in_GPa": 43, "shear_modulus_in_GPa": 22, "Young's_modulus_in_GPa": 57}, "notes_on_the_results": {"notes": ["Elastic constants in GPa (atoms relaxed under strains of about 1%): C₁₁ = 62.9, C₁₂ = 33.2, C₄₄ = 29.7.", "A polycrystal, by Hill's mean: bulk modulus 43.1 GPa, shear modulus 22.5 GPa, Young's modulus 57.5 GPa, Poisson's ratio 0.28."]}, "run_times": {"this_calculation": ["Our DFT code, PBE relaxation in a fixed cell for the elastic constants, 2 runs (2 atoms, 7×7×7 k-mesh, 3 steps): 5 to 6 s each on 4 vCPUs (Intel Xeon)."]}}